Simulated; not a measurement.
{"formula": "Na2MnCr2O6", "space_group": "C2/m", "property": "relaxed structure and formation energy", "method": {"name": "r²SCAN+U (U = 1.7 eV on Mn and 1 eV on Cr)", "program": "dft", "known_error": "On oxides and halides with a U in our tests, it missed measured formation enthalpies by 0.03 eV per atom and volumes by 1% on average. Its competing phases and elements may have used any of our builds. Put on one zero, their energies agreed within 0.13 meV per atom in nine of ten, but about one magnetic run in fifty ended in another state."}, "notes": ["A learned potential took the relaxation's first steps, and DFT finished it. No distortion of lower symmetry was looked for, except any that an order of spins or orbitals brings, so the crystal may be unstable against one.", "The hull is built from a list of measured and predicted phases of these elements, in the same method. Most of those were relaxed by a learned potential and then loosely by DFT, which in a few left the potential's cell as it was.", "The energies of the metals with a U, and of O₂, F₂ and Cl₂, each have a shift that is fitted to measured formation enthalpies.", "A label such as O1 counts that element's sites, in the structure's order.", "The formation energy is relative to bcc Na, Mn's fitted energy, Cr's fitted energy and O₂'s fitted energy.", "Our list of phases has no other structure of this formula, so none was compared.", "In our tests on oxides, the gap in r²SCAN with a U missed measured ones by 0.5 eV on average, and was about as often too wide as too narrow.", "r²SCAN+U can choose the wrong magnetic order, or give one to a crystal that really has none."], "caution": "Some of these results are doubtful; see the notes after them.", "structure": {"cell": {"a": 5.064, "b": 8.713, "c": 5.681, "beta": 107.28}, "sites": [["Na", "4g", 0, 0.1682, 0], ["Mn", "2c", 0, 0, 0.5], ["Cr", "4h", 0, 0.3351, 0.5], ["O", "4i", 0.2542, 0, 0.3103], ["O", "8j", 0.2225, 0.1631, 0.6884]], "relaxed_in": "r²SCAN+U (U = 1.7 eV on Mn and 1 eV on Cr)", "before_relaxation": {"source": "a calculated one from the Alexandria database", "space_group": "C2/m", "cell": {"a": 5.179, "b": 8.933, "c": 5.759, "beta": 107.27}, "sites": [["Na", "4g", 0, 0.1671, 0], ["Mn", "2c", 0, 0, 0.5], ["Cr", "4h", 0, 0.3346, 0.5], ["O", "4i", 0.2568, 0, 0.3124], ["O", "8j", 0.2219, 0.1641, 0.6872]]}}, "values": {"formation_energy_eV_per_atom": -2.198, "energy_above_hull_meV_per_atom": 0, "band_gap_eV": 2.0, "gap_is_direct": false, "least_direct_gap_eV": 2.12, "density_g_per_cm3": 4.18, "volume_Å3_per_atom": 10.88, "magnetic_order": "ferrimagnetic", "kind_of_order_is_decided_in_this_method": false, "net_moment_μB_per_formula_unit": 3.0, "dimensions_of_bonding": 3, "is_polar": false, "nearest_neighbours_Å": {"Mn–O": 1.91, "Cr–O": 1.99, "Na–O": 2.36}, "neighbours": {"Na": "6 O (4 at 2.36 and 2 at 2.41 Å)", "Mn": "6 O (2 at 1.91 and 4 at 1.93 Å) [MnO₆ octahedron, angles 85 to 95°]", "Cr": "6 O (4 at 1.99 and 2 at 2.00 Å) [CrO₆ octahedron, angles 82 to 97°]", "O1": "1 Mn at 1.91 Å, 2 Cr at 1.99 Å and 2 Na at 2.36 Å", "O2": "1 Mn at 1.93 Å, 2 Cr at 1.99 and 2.00 Å and 2 Na at 2.36 and 2.41 Å"}, "shortest_distances_of_other_pairs_Å": {"Cr–Cr": 2.87, "Na–Na": 2.91, "Mn–Cr": 2.91, "Na–Cr": 3.19, "Na–Mn": 3.2}, "lowest_mixture_of_other_formulas": [{"formula": "Na3MnCr3O8", "space_group": "R-3m", "share_of_atoms": 0.682, "formation_energy_eV_per_atom": -2.224, "structure_is_from": "Alexandria"}, {"formula": "NaMnCrO4", "space_group": "P2_1/m", "share_of_atoms": 0.318, "formation_energy_eV_per_atom": -2.142, "structure_is_from": "our own calculations"}], "energy_above_that_mixture_meV_per_atom": -1}, "notes_on_the_results": {"notes": ["Through its 6 O, Na shares edges with 3 Na, 2 Mn and 4 Cr, and corners with 2 Mn and 4 Cr. Through its 6 O, Mn shares edges with 4 Na and 6 Cr, and corners with 4 Na. Through its 6 O, Cr shares edges with 4 Na, 3 Mn and 3 Cr, and corners with 4 Na.", "The relaxed crystal is itself among the listed phases, one from Alexandria.", "The magnetic order is undecided, since the lowest states are too close to rank with confidence.", "The gap depends on the order: in r²SCAN+U and on the same k-points, another state, with opposed spins and no net moment, has a gap that is 0.11 eV wider.", "A non-collinear magnetic order, of which none was calculated, is likely to be lower.", "Occupations of the d shells' natural orbitals, out of 1 for each spin, with U = 1 eV on Cr and 1.7 eV on Mn: Mn, majority 1.00 × 2, 0.99, 0.51, 0.50 and minority 0.33, 0.32, 0.12, 0.11 × 2; Cr, majority 0.98 × 3, 0.31 × 2 and minority 0.25, 0.24, 0.10, 0.09 × 2.", "The band gap is indirect, from the zone-boundary point k = (0, 1, 0) to a point near k = (0.2, 1, 0.32). Both edges of the gap belong to the majority spin. The least direct gap within one spin lies at the zone-boundary point k = (0.5, 0.5, 0). Here k is in the reciprocal axes of the conventional cell."]}, "run_times": {"relaxation_and_ground_state": ["The learned potential PET-OMat, first guess at the structure, which DFT may not use (11 atoms): 14 s on 4 vCPUs (AMD EPYC).", "r²SCAN+U single point, 21 runs: from 5 s (11 atoms, 48 k-points, light settings) to 44 s (11 atoms, 384 k-points, spin-polarised) on 4 vCPUs, summing to 5.3 min.", "r²SCAN+U single point (22 atoms, 192 k-points, spin-polarised): 28 s on 16 vCPUs (AMD EPYC).", "r²SCAN+U relaxation, 2 runs (11 atoms, 84 k-points, spin-polarised): 18 s (6 steps) and 54 s (5 steps) on 4 vCPUs (Intel Xeon).", "r²SCAN+U relaxation (22 atoms, 45 k-points, spin-polarised, 5 steps): 17 s on 16 vCPUs (AMD EPYC).", "r²SCAN+U relaxation (22 atoms, 48 k-points, spin-polarised, 5 steps): 5 s on one H100 GPU.", "r²SCAN+U single point with band energies, 3 runs (11 atoms, 384 k-points, spin-polarised): from 66 s (bands at 58 k-points) to 67 s (bands at 34 k-points) on 4 vCPUs (Intel Xeon 6975P-C), summing to 3.3 min.", "Together these used 52 vCPU-minutes and 5 s of an H100."]}}